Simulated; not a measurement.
{"formula": "NiCu", "space_group": "P6_3/mmc", "property": "surface energy and work function", "of": {"face": "(1 0 -1 1)", "termination": "half a plane of Cu, with Ni at 0.87 Å beneath it as cut"}, "method": {"name": "r²SCAN on a slab", "program": "dft", "known_error": "In our r²SCAN tests on four faces of Fe and Ni, work functions were 0.25 to 1.0 eV too low, and Fe's mean surface energy matched measurement; other magnets' are untested."}, "notes": ["Those differ slightly, which adds to the error of any difference between the runs, and can by itself fail a check.", "The slab was started in the crystal's magnetic order, and no other was tried at the face.", "The surface stress is rough: in our test on one face of a metal, it went from 0.8 to 1.9 N/m with the mesh and the thickness.", "The moments are sizes, for each element's outermost atoms, however deep those lie. Each is within a sphere whose radius is about 0.4 of its atom's shortest bond, so a change in that bond at the face changes the value by that alone.", "The cut leaves half of one plane on each side, and a face that ends in a whole plane can have very different values.", "The cut breaks 23.8 Ni–Cu (2.50 Å), 19.1 Cu–Cu (2.48 Å) and 19.1 Ni–Ni (2.48 Å) bonds per nm², for the two new faces together.", "The slab is bare and stoichiometric. A learned potential (PET-OMat) chose its cut and starting positions, from which r²SCAN relaxed it. A reconstruction may have been missed, and no other thickness was tried."], "caution": "The crystal's structure or ground state is in some doubt; see the notes after the results.", "structure": {"cell": {"a": 2.478, "c": 8.193}, "sites": [["Ni", "2c", "1/3", "2/3", 0.25], ["Cu", "2a", 0, 0, 0]], "relaxed_in": "r²SCAN", "starting_structure": "a calculated one from the Alexandria database", "slab": {"atoms": 40, "thickness_A": 10.4, "surface_cell": {"a": 2.48, "b": 16.94, "gamma": 90.0}}}, "values": {"surface_energy_J_per_m2": 2.03, "work_function_eV": 4.76, "tensile_surface_stress_averaged_over_directions_N_per_m": 1.6, "outer_atoms_move_out_from_slab_middle_A": {"Cu": -0.12}, "moment_within_spheres_of_topmost_atoms_μB": {"Ni": 0.68}, "their_moment_within_spheres_in_the_crystal_μB": {"Ni": 0.43}}, "ground_state": {"method": "r²SCAN", "program": "dft", "energy_above_hull_meV_per_atom": 49, "magnetic_order": "antiferromagnetic", "kind_of_order_is_decided_in_this_method": false}, "notes_on_the_results": {"notes": ["Another cut of this face gives 2.04 J/m², as the mean of its two sides.", "The remaining notes are on the crystal's structure and ground state.", "Another structure of this formula, one from the Materials Project in space group R-3m, lies 10 meV per atom below the crystal.", "The magnetic order is undecided, since the lowest states are too close to rank with confidence. DFT often gives a metal weak moments that the real one lacks, so this one's may not be real."]}, "run_times": {"this_property": ["The learned potential PET-OMat, first guess at the structure, which DFT may not use (4 atoms): 9 s on 4 vCPUs (AMD EPYC).", "The learned potential PET-OMat, screening and relaxations of candidate slabs, 3 runs (at most 96 atoms): from 35 s (1 face) to 93 s (14 faces) on 16 vCPUs, summing to 2.8 min.", "r²SCAN relaxation in a fixed cell, 4 runs (spin-polarised, cell with vacuum, 4 steps): from 15 s (8 atoms, 225 k-points) to 4.4 min (40 atoms, 45 k-points) on 16 vCPUs (AMD EPYC), summing to 9.1 min.", "r²SCAN single point, 3 runs (spin-polarised): from 29 s (4 atoms, 3,872 k-points) to 2.0 min (4 atoms, 4,774 k-points) on 4 vCPUs (AMD EPYC), summing to 3.4 min.", "r²SCAN single point, 4 runs (spin-polarised): from 76 s (20 atoms, 154 k-points, cell with vacuum) to 7.1 min (40 atoms, 88 k-points, cell with vacuum) on 16 vCPUs (AMD EPYC), summing to 16 min.", "r²SCAN single point (4 atoms, 4,928 k-points, spin-polarised): 13 min on 4 vCPUs (AMD EPYC).", "Together these used 8.5 vCPU-hours.", "These runs were for 4 cuts of its faces together."]}}